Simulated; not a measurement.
{"formula": "Zn5SeS4", "space_group": "P3m1", "property": "effective masses", "method": {"name": "r²SCAN without spin–orbit coupling or phonons, as the bare bands' conductivity masses, averaged over each edge's carriers at 300 K", "program": "The DFT code and BoltzTraP2 26.3.1", "known_error": "In our tests against HSE06 with spin–orbit coupling, r²SCAN's mean masses were 8% off for the electrons of 12 semiconductors and 13% off for the holes of nine, which were mostly too light."}, "notes": ["A carrier's mass is the harmonic mean over directions.", "The distance to the next band is the least at one k-point, among the states within 0.1 eV of the edge.", "Spin–orbit coupling splits a degenerate valence top, and can make the holes' density-of-states mass lighter.", "Values are capped at 50 mₑ. A heavier mass is only rough, and the interpolation's noise can make it far too light.", "The remaining notes are on the crystal's structure and ground state.", "The gap in r²SCAN is typically 20 to 30% too narrow, by our tests."], "caution": "The crystal's structure or ground state is in some doubt; see the notes after the results.", "values": {"electron_mass_mₑ": 0.2, "electron_masses_by_direction_mₑ": {"in the ab plane": 0.2, "along c": 0.18}, "electron_density_of_states_mass_mₑ": 0.19, "effective_density_of_conduction_states_at_300_K_per_cm3": 2.1e+18, "conduction_bottom_at": "Γ", "distance_to_the_next_conduction_band_eV": 0.24, "hole_mass_mₑ": 0.97, "hole_masses_by_direction_mₑ": {"in the ab plane": 0.65, "along c": "over 50"}, "hole_density_of_states_mass_mₑ": 1.5, "effective_density_of_valence_states_at_300_K_per_cm3": 4.4e+19, "valence_top_at": "Γ", "distance_to_the_next_valence_band_eV": 0.0}, "structure": {"cell": {"a": 3.845, "c": 31.56}, "sites": [["Zn", "1a", 0, 0, 0], ["Zn", "1a", 0, 0, 0.1965], ["Zn", "1a", 0, 0, 0.3933], ["Zn", "1a", 0, 0, 0.59], ["Zn", "1a", 0, 0, 0.7951], ["Zn", "1b", "1/3", "2/3", 0.0982], ["Zn", "1b", "1/3", "2/3", 0.2949], ["Zn", "1b", "1/3", "2/3", 0.4916], ["Zn", "1b", "1/3", "2/3", 0.688], ["Zn", "1b", "1/3", "2/3", 0.8929], ["Se", "1a", 0, 0, 0.7173], ["Se", "1a", 0, 0, 0.9222], ["S", "1a", 0, 0, 0.1224], ["S", "1a", 0, 0, 0.3191], ["S", "1a", 0, 0, 0.5158], ["S", "1b", "1/3", "2/3", 0.024], ["S", "1b", "1/3", "2/3", 0.2208], ["S", "1b", "1/3", "2/3", 0.4175], ["S", "1b", "1/3", "2/3", 0.6142], ["S", "1b", "1/3", "2/3", 0.8191]], "relaxed_in": "r²SCAN", "starting_structure": "a calculated one from the Alexandria database"}, "ground_state": {"method": "r²SCAN", "program": "dft", "energy_above_hull_meV_per_atom": 11, "magnetic_order": "none"}, "notes_on_the_results": {"notes": ["Holes, whose edge lies at Γ: 0.65 mₑ in the ab plane and 2300 along c, with a harmonic mean of 0.97. Their density-of-states mass, with all bands and valleys, is 1.46 mₑ. Two bands meet at the edge.", "The remaining notes are on the crystal's structure and ground state.", "Another structure of this formula, one from the Materials Project in space group I-4m2, lies 5 meV per atom below the crystal."]}, "run_times": {"this_property": ["r²SCAN single point with band energies, 2 runs (20 atoms, 36 k-points): 13 s (bands at 1 k-point) and 25 s (bands at 19 k-points) on 4 vCPUs (AMD EPYC).", "r²SCAN single point with band energies, 5 runs (20 atoms, 36 k-points): from 14 s (bands at 48 k-points) to 37 s (bands at 320 k-points) on 16 vCPUs (AMD EPYC), summing to 1.9 min.", "BoltzTraP2, band interpolation and Boltzmann transport (20 atoms, 7 bands, 157 irreducible k-points): 6 s on 4 vCPUs (Intel Xeon).", "Together these used 33 vCPU-minutes."]}}